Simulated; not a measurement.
{"material": "amorphous SiO₂/largely crystalline HfO₂ with an oxide layer of 50% Ba and 50% In", "family": "dipole layers between amorphous silica and largely crystalline hafnia", "design": {"dopant": "In", "codopant": "Ba", "share": 50}, "added_cations_1e14_per_cm2": {"Ba": 3.63, "In": 3.63}, "method": "Learned potentials made this structure. NEP89 quenched the two films, and PET-MAD relaxed them, and then, with every mass set to 25 u, melted the middle of the stack at 5000 K, held it at 3200 K for 4.5 ps, cooled it to 1400 K in 9 ps and then to 100 K, and relaxed it. r²SCAN at 500 eV (PAW, Γ point, dipole correction) then relaxed it for up to 12 steps, towards 0.12 eV/Å. Atoms tagged 0 stayed where the potentials put them, and those tagged 2 moved as one body. The undoped stacks' and crystalline oxides' values were calculated beforehand in the DFT code, with the same PAW files. A threshold shift is the vacuum step of a blank, which is the same stack with a layer of HfO₂, less this stack's.", "check_against_measurements": "This method missed its check: for six elements, differences between mean shifts were 0.32 V off, where 0.25 was allowed and predicting no change gives 0.44. That supports a large change's direction, and not its size. The other quantities are unchecked. No measured shift was compared for Ba. No measured shift was compared for In.", "limits": "There is no silicon channel, gate metal or fixed charge, and the layer was put at the interface by hand. The potentials have no explicit long-range electrostatics. PET-MAD's energies favour large dipoles more than r²SCAN's do, so it probably exaggerates differences between layers. The slab's free faces can set its gap. The melt's height is fixed by an assumed volume for each oxide, which the added thickness mostly repeats.", "note": "This is one small glass. Its step scatters from glass to glass by 0.6 to 1.2 V, depending on the layer, so only the mean of many is a prediction. A state's shares are as the DFT code divides it among the atoms, and another division would give other shares.", "zero_of_the_shifts": "The blank only adds HfO₂ to HfO₂, which should shift nothing, yet its vacuum step lies 0.26 ± 0.05 V from that of the stack with no layer, for an unknown cause. So the zero of these shifts is unsure by about that much, and those from the blank were mostly more negative than the measured ones.", "threshold_shift_of_all_cells_V": {"mean": -0.942, "standard_error": 0.076, "cells": 127, "mean_from_the_stack_with_no_layer": -0.672}, "r2SCAN": {"vacuum_step_hafnia_less_silica_eV": -1.166, "slab_gap_eV": 3.742, "highest_filled_state_shares": {"O": 0.94, "Si": 0.02, "Hf": 0.0, "In": 0.01, "Ba": 0.03}, "lowest_empty_state_shares": {"O": 0.6, "Si": 0.04, "Hf": 0.08, "In": 0.25, "Ba": 0.04}, "threshold_shift_V": -0.23, "largest_force_left_eV_per_angstrom": 0.087, "dopants": {"Ba": {"effective_coordination_number": 5.38, "oxygen_bond_angstrom": 2.685, "share_of_its_oxygens_on_Si": 0.33, "share_of_its_oxygens_on_Hf": 0.67}, "In": {"effective_coordination_number": 4.29, "oxygen_bond_angstrom": 2.077, "share_of_its_oxygens_on_Si": 0.5, "share_of_its_oxygens_on_Hf": 0.5}}, "Si_O_Si_bridges": 42, "oxygens_on_one_Si": 12, "O_O_bonds": 0}, "structure_from_the_learned_potentials": {"cell_angstrom": [10.5, 10.5, 29.0], "elements": "O O Si O Si O O O O O Si Si O O O O O O O Si O O Si O O O O O Si O O O O Si O Si O Si O O Si O O O Si O O O Si O Si Si Si Si Si O O O O O O O O O Si Si Si Si O Si O Si O O O Hf O O O O O O O Hf Hf O O O O O Hf Hf O O O O O O Hf Hf O O Hf O Hf O O Hf Hf O Hf Hf O O Hf O Hf O O Hf O O O O O O Hf O Hf O O Hf O O O Hf O Hf Hf O O Hf Hf O O In O O In Ba Ba O O In O Ba O O In Ba O O", "tags": "111011001000011111000100110010101011101010011011010000000011000001111111212212121112222111212211112111111221122112221222212122221122111211222112111111111111111111", "positions_angstrom": [[2.516, 3.982, 12.27], [10.138, 4.676, 9.281], [2.082, 0.659, 9.382], [2.556, 7.418, 8.562], [10.381, 1.61, 11.399], [8.018, 7.152, 17.366], [2.048, 0.667, 7.735], [3.734, 3.728, 5.801], [1.645, 9.577, 9.684], [0.396, 8.59, 7.517], [4.088, 7.032, 8.212], [5.14, 9.681, 6.682], [4.251, 5.845, 7.124], [0.087, 2.698, 12.602], [7.097, 9.396, 12.661], [4.947, 6.681, 9.512], [0.1, 7.362, 9.757], [8.434, 9.091, 14.881], [7.866, 5.01, 7.412], [4.957, 4.532, 6.486], [5.914, 10.472, 7.884], [8.25, 10.496, 9.107], [1.022, 4.642, 8.375], [4.654, 8.32, 7.422], [6.318, 1.471, 10.12], [6.459, 8.96, 10.1], [7.579, 8.41, 7.713], [7.849, 2.363, 8.152], [6.939, 8.947, 14.253], [9.134, 9.117, 5.64], [1.082, 2.272, 16.686], [1.551, 3.405, 7.463], [7.159, 4.205, 9.816], [1.189, 8.236, 8.865], [10.416, 7.054, 16.32], [10.04, 5.914, 10.326], [5.538, 4.54, 14.8], [7.139, 3.821, 8.232], [9.279, 2.005, 18.759], [9.204, 5.132, 5.269], [2.119, 5.088, 11.222], [6.347, 9.361, 5.607], [3.873, 10.435, 6.009], [2.129, 4.836, 9.572], [5.88, 9.242, 11.583], [7.524, 7.031, 5.526], [4.996, 7.955, 11.911], [1.011, 1.624, 10.151], [2.306, 0.413, 6.151], [4.842, 2.546, 11.967], [7.704, 5.474, 5.864], [7.001, 9.549, 8.707], [0.225, 5.644, 5.657], [2.143, 3.384, 5.921], [7.676, 8.526, 6.087], [5.615, 3.677, 7.702], [6.231, 4.824, 5.457], [2.024, 1.841, 5.418], [4.893, 10.486, 11.722], [8.946, 1.936, 10.657], [0.423, 7.21, 5.201], [0.58, 5.734, 7.251], [1.295, 9.807, 5.486], [1.266, 4.502, 5.092], [0.193, 8.676, 5.926], [4.772, 6.591, 11.117], [7.369, 4.911, 11.259], [7.854, 1.507, 9.559], [0.592, 5.653, 11.555], [9.739, 5.528, 16.308], [5.875, 5.518, 11.642], [4.869, 1.397, 10.889], [9.177, 6.755, 22.073], [5.069, 7.337, 16.745], [7.427, 9.507, 23.847], [5.68, 8.218, 23.467], [4.338, 2.551, 19.905], [2.181, 4.235, 21.883], [5.903, 9.944, 15.046], [3.931, 1.825, 23.906], [8.541, 6.097, 10.93], [0.815, 3.07, 19.94], [2.926, 9.104, 16.555], [9.183, 2.976, 23.471], [0.428, 0.391, 22.372], [5.685, 4.226, 21.886], [0.433, 1.825, 23.9], [2.696, 5.971, 16.297], [7.288, 7.704, 20.151], [7.209, 0.339, 20.286], [9.178, 8.219, 23.465], [9.039, 10.487, 19.571], [3.924, 9.509, 23.841], [7.428, 7.067, 23.894], [3.947, 7.623, 19.275], [0.17, 10.15, 16.408], [4.199, 10.379, 20.235], [4.011, 5.204, 20.142], [7.429, 5.636, 22.367], [9.597, 3.876, 19.689], [5.928, 9.482, 18.395], [0.318, 4.637, 15.389], [2.075, 3.891, 16.171], [0.313, 0.324, 20.295], [8.761, 6.822, 19.228], [3.926, 7.069, 23.893], [3.929, 4.264, 23.839], [2.675, 3.594, 19.934], [5.487, 0.99, 19.106], [0.424, 9.51, 23.838], [3.927, 5.638, 22.367], [3.956, 6.106, 17.947], [7.657, 5.047, 20.072], [7.433, 1.823, 23.908], [3.929, 0.391, 22.379], [0.43, 4.266, 23.834], [9.186, 8.8, 16.716], [5.683, 9.477, 21.888], [2.18, 6.757, 22.069], [5.683, 2.973, 23.474], [2.182, 1.505, 22.085], [1.365, 8.612, 13.854], [5.678, 6.751, 22.077], [10.42, 5.735, 20.138], [2.176, 9.481, 21.883], [9.181, 4.23, 21.884], [2.182, 2.977, 23.469], [5.682, 1.502, 22.092], [5.513, 8.557, 20.062], [3.212, 2.978, 14.913], [9.18, 1.506, 22.087], [7.43, 0.388, 22.38], [8.822, 2.25, 15.363], [5.625, 5.05, 17.887], [2.805, 4.242, 18.052], [2.178, 8.221, 23.462], [9.546, 4.936, 17.838], [4.857, 9.38, 16.668], [0.428, 5.64, 22.361], [7.433, 4.263, 23.842], [9.173, 9.48, 21.886], [9.798, 1.446, 16.86], [5.865, 4.133, 19.654], [0.429, 7.07, 23.889], [8.438, 5.251, 15.358], [1.866, 7.65, 15.473], [6.608, 2.618, 18.673], [3.574, 1.146, 9.876], [6.523, 6.096, 15.799], [6.172, 2.384, 15.872], [1.948, 9.365, 19.154], [6.509, 7.43, 14.261], [7.858, 4.079, 12.508], [4.276, 3.948, 13.321], [9.726, 8.598, 18.881], [1.717, 0.636, 14.157], [4.656, 0.853, 17.306], [3.24, 6.25, 11.453], [9.303, 3.675, 13.898], [9.839, 8.424, 12.474], [8.396, 10.459, 17.578], [0.027, 0.195, 12.132]]}, "structure_after_r2SCAN": {"cell_angstrom": [10.5, 10.5, 29.0], "elements": "O O Si O Si O O O O O Si Si O O O O O O O Si O O Si O O O O O Si O O O O Si O Si O Si O O Si O O O Si O O O Si O Si Si Si Si Si O O O O O O O O O Si Si Si Si O Si O Si O O O Hf O O O O O O O Hf Hf O O O O O Hf Hf O O O O O O Hf Hf O O Hf O Hf O O Hf Hf O Hf Hf O O Hf O Hf O O Hf O O O O O O Hf O Hf O O Hf O O O Hf O Hf Hf O O Hf Hf O O In O O In Ba Ba O O In O Ba O O In Ba O O", "tags": "111011001000011111000100110010101011101010011011010000000011000001111111212212121112222111212211112111111221122112221222212122221122111211222112111111111111111111", "positions_angstrom": [[2.468, 4.145, 12.434], [10.122, 4.645, 9.258], [2.127, 0.604, 9.357], [2.556, 7.418, 8.562], [10.499, 1.615, 11.343], [8.062, 6.716, 17.066], [2.048, 0.667, 7.735], [3.734, 3.728, 5.801], [1.615, 9.56, 9.706], [0.396, 8.59, 7.517], [4.088, 7.032, 8.212], [5.14, 9.681, 6.682], [4.251, 5.845, 7.124], [0.151, 2.827, 12.387], [7.148, 9.22, 12.536], [4.953, 6.696, 9.506], [0.085, 7.331, 9.708], [8.509, 8.699, 14.651], [7.866, 5.01, 7.412], [4.957, 4.532, 6.486], [5.914, 10.472, 7.884], [8.285, 10.454, 9.081], [1.022, 4.642, 8.375], [4.654, 8.32, 7.422], [6.401, 1.416, 10.097], [6.388, 8.972, 10.062], [7.579, 8.41, 7.713], [7.849, 2.363, 8.152], [7.005, 8.599, 14.058], [9.134, 9.117, 5.64], [1.1, 1.81, 16.31], [1.551, 3.405, 7.463], [7.107, 4.217, 9.792], [1.189, 8.236, 8.865], [10.537, 6.629, 16.136], [10.012, 5.884, 10.297], [5.6, 4.199, 14.68], [7.139, 3.821, 8.232], [9.3, 1.543, 18.424], [9.204, 5.132, 5.269], [2.084, 5.124, 11.252], [6.347, 9.361, 5.607], [3.873, 10.435, 6.009], [2.102, 4.808, 9.603], [5.858, 9.259, 11.552], [7.524, 7.031, 5.526], [4.873, 8.038, 11.872], [1.127, 1.627, 10.114], [2.306, 0.413, 6.151], [4.692, 2.722, 11.535], [7.704, 5.474, 5.864], [7.001, 9.549, 8.707], [0.225, 5.644, 5.657], [2.143, 3.384, 5.921], [7.676, 8.526, 6.087], [5.615, 3.677, 7.702], [6.231, 4.824, 5.457], [2.024, 1.841, 5.418], [5.027, 10.608, 11.806], [9.041, 1.858, 10.599], [0.423, 7.21, 5.201], [0.58, 5.734, 7.251], [1.295, 9.807, 5.486], [1.266, 4.502, 5.092], [0.193, 8.676, 5.926], [4.735, 6.629, 11.105], [7.319, 4.916, 11.229], [7.923, 1.475, 9.527], [0.551, 5.67, 11.536], [9.819, 5.131, 16.08], [5.859, 5.585, 11.633], [4.914, 1.381, 10.763], [9.196, 6.187, 21.748], [5.087, 6.879, 16.475], [7.446, 8.939, 23.522], [5.698, 7.65, 23.142], [4.324, 2.028, 19.582], [2.2, 3.667, 21.559], [5.954, 9.566, 14.856], [3.95, 1.257, 23.581], [8.514, 6.075, 10.902], [0.831, 2.563, 19.604], [2.938, 8.642, 16.13], [9.202, 2.408, 23.147], [0.447, -0.177, 22.048], [5.704, 3.658, 21.562], [0.452, 1.257, 23.576], [2.782, 5.476, 15.924], [7.274, 7.161, 19.816], [7.229, -0.186, 19.97], [9.196, 7.651, 23.141], [9.062, 10.037, 19.247], [3.943, 8.941, 23.516], [7.447, 6.499, 23.569], [3.93, 7.12, 18.934], [0.229, 9.725, 16.144], [4.21, 9.84, 19.926], [4.017, 4.687, 19.827], [7.448, 5.068, 22.042], [9.613, 3.38, 19.384], [5.944, 8.988, 18.096], [0.374, 4.229, 15.188], [2.134, 3.417, 15.831], [0.345, -0.188, 19.97], [8.792, 6.328, 18.939], [3.945, 6.501, 23.568], [3.948, 3.696, 23.514], [2.684, 3.092, 19.594], [5.493, 0.477, 18.82], [0.443, 8.942, 23.513], [3.946, 5.07, 22.042], [3.986, 5.599, 17.624], [7.672, 4.53, 19.779], [7.452, 1.255, 23.583], [3.948, -0.177, 22.054], [0.449, 3.698, 23.51], [9.279, 8.352, 16.46], [5.702, 8.909, 21.564], [2.198, 6.189, 21.744], [5.702, 2.405, 23.149], [2.2, 0.937, 21.76], [1.356, 8.181, 13.556], [5.697, 6.183, 21.752], [10.47, 5.216, 19.841], [2.195, 8.913, 21.558], [9.2, 3.662, 21.559], [2.201, 2.409, 23.144], [5.701, 0.934, 21.767], [5.509, 8.025, 19.733], [3.372, 2.491, 14.662], [9.198, 0.938, 21.763], [7.449, -0.18, 22.055], [8.782, 1.881, 15.096], [5.666, 4.579, 17.633], [2.829, 3.745, 17.707], [2.197, 7.653, 23.138], [9.532, 4.512, 17.578], [4.856, 8.904, 16.388], [0.447, 5.072, 22.037], [7.452, 3.695, 23.517], [9.192, 8.912, 21.562], [9.801, 1.009, 16.519], [5.88, 3.618, 19.358], [0.448, 6.502, 23.564], [8.535, 4.941, 15.096], [1.921, 7.111, 15.079], [6.615, 2.104, 18.379], [3.669, 0.92, 9.785], [6.632, 5.752, 15.56], [6.148, 1.953, 15.624], [1.966, 8.882, 18.796], [6.554, 7.091, 14.009], [7.763, 3.972, 12.407], [4.309, 3.779, 13.204], [9.734, 8.122, 18.6], [1.995, 0.099, 14.142], [4.611, 0.356, 17.044], [3.199, 6.298, 11.39], [9.246, 3.412, 13.711], [9.85, 8.473, 12.21], [8.428, 10.004, 17.264], [0.173, 0.249, 12.159]]}, "run_times": ["melt and quench of 2 cells with the learned potential PET-MAD, 64 runs (162 atoms): 2,210 to 11,181 s each on 4 vCPUs (AMD EPYC, Intel Xeon).", "r²SCAN relaxation, 127 runs (162 atoms): 112 to 1,257 s each on 16 vCPUs (AMD EPYC, Intel Xeon).", "HSE06 single point, 4 runs (162 atoms): 539 to 985 s each on 16 vCPUs (AMD EPYC, Intel Xeon)."]}